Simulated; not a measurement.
{"material": "amorphous Si₆₀Mg₄₀ oxide", "nominal_atomic_percent": {"Mg": 15.38, "O": 61.54, "Si": 23.08}, "how_its_cells_were_made": "The learned potential PET-MAD-S 1.6 cooled 6 melts of about 100 atoms (starting temperature 3600 to 4300 K) at 80 to 94 K/ps, with its pressure corrected to DFT's, to 45% of their starting temperature, and then to 300 K in a few ps. VASP, in r²SCAN+rVV10 without spin, then relaxed each glass's atoms and volume at 0 K. Springs kept the hot anions from pairing. So fast a quench leaves more disorder than a real glass has, and the composition may really crystallise or unmix.", "cells": 6, "density": {"method": "The volume that VASP's r²SCAN+rVV10 gave after the learned potential's quench.", "known_error": "It was 4% from the measured density (root mean square) in 45 oxide glasses and dense films.", "g_per_cm3": 2.66}, "thermal_conductivity": {"method": "Calculated by the harmonic theory of Allen and Feldman, in r²SCAN+rVV10 without spin, by our plane-wave PAW DFT code. That relaxed each cell's atoms again at its volume, to 0.003 eV/Å, and found its force constants by perturbation theory, at 500 eV and Γ. They were interpolated to 4×4×4 wavevectors, with the long-ranged forces of the Born charges. A mode's diffusivity sums its couplings to the others by the heat flux, and we gave that sum's delta function a Gaussian's standard deviation of 1.4 meV, which is four spacings of the lower half of the modes. The modes have Bose–Einstein statistics, and the structure is frozen at every temperature. Anharmonicity, the long free paths of sound waves, any electrons' heat and a film's interfaces are left out.", "known_error": "It usually reads low, and it failed its check on films. For about 55 bulk oxide glasses at room temperature, it gave a median 0.8 of the measured value, and 0.65 to 1.1 for eight in ten. About a quarter of those were measured as diffusivities, which we multiplied by our own heat capacities. For 19 oxide and nitride films the median was 0.8 too, but that range was 0.5 to 1.6, and it predicted the changes between one laboratory's films no better than assuming none. In–Zn and In–Ga–Zn oxides read 0.45 to 0.75, and no oxide of Hf or Zr could be checked. Other temperatures are nearly unchecked, and the cold values can be much lower still, as Si₃N₄'s was at 100 K.", "numerical_tests": "In tests on three to fourteen oxide cells each, other k-points, a higher cutoff or HSE06 moved the value at 300 K by under 2%. Twice the atoms moved Al₂O₃'s by 2%, and SiO₂'s by −1 ± 8%. VASP's force constants, with our own sum, agreed within 3% in two cells.", "at_300_k_w_per_m_k": 1.02, "its_standard_error_over_the_cells": 0.03, "by_cell_at_300_k_w_per_m_k": {"1": 1.03, "2": 1.1, "3": 0.888, "4": 1.05, "5": 1.02, "6": 1.06}, "thermal_diffusivity_at_300_k_mm2_per_s": 0.487, "by_temperature_w_per_m_k": {"100 K": 0.488, "150 K": 0.701, "200 K": 0.848, "250 K": 0.95, "300 K": 1.02, "400 K": 1.12, "500 K": 1.18, "600 K": 1.22}}, "minimum_thermal_conductivity": {"method": "Cahill and Pohl's formula, for comparison, with the speeds of sound from Voigt's averages of VASP's r²SCAN+rVV10 elastic constants. For those a learned potential proposed how the ions follow a strain.", "known_error": "For about 75 oxides and nitrides, the value at 300 K was a median 1.0 times the measured one, and 0.7 to 1.6 for eight in ten. Such cells' Young's moduli average about a fifth under the measured ones, so the speeds are probably a tenth low.", "longitudinal_and_transverse_speeds_km_per_s": [6.33, 3.58], "at_300_k_w_per_m_k": 1.2, "at_high_temperature_w_per_m_k": 1.4}, "thermodynamics": {"method": "Our harmonic sums over the same r²SCAN+rVV10 modes of our DFT code, at constant volume.", "known_error": "They weren't checked against measurements. They leave out anharmonicity, expansion, the glass transition and the configurational entropy.", "heat_capacity_j_per_g_k": {"100 K": 0.275, "150 K": 0.446, "200 K": 0.587, "250 K": 0.7, "300 K": 0.791, "400 K": 0.924, "500 K": 1.01, "600 K": 1.07}, "vibrational_entropy_at_300_k_j_per_k_and_mole_of_atoms": 14.8, "zero_point_energy_mev_per_atom": 94.3}, "vibrations": {"method": "Our sums over the same harmonic r²SCAN+rVV10 modes and Allen–Feldman diffusivities of our DFT code, with the cells pooled. A participation ratio is 1 where all atoms share a mode's energy equally.", "known_error": "They weren't checked against measurements. In four cells of various glasses, VASP's wavenumbers agreed within about 5 cm⁻¹ (root mean square). So small a cell describes the lowest band poorly, and overstates a localised mode's participation ratio.", "columns": ["per cent of the modes", "their mean diffusivity in mm²/s", "per cent of the conductivity at 300 K", "their mean participation ratio at Γ", "per cent of the infrared intensity at Γ, by the Born charges of every cell"], "by_wavenumber_per_cm": {"0 to 100": [4.7, 0.974, 14.5, 0.43, 0.4], "100 to 200": [13.0, 0.679, 27.3, 0.48, 1.6], "200 to 300": [14.4, 0.554, 22.9, 0.44, 4.2], "300 to 400": [14.0, 0.44, 15.9, 0.46, 7.4], "400 to 500": [12.8, 0.352, 10.1, 0.46, 11.3], "500 to 600": [9.2, 0.274, 4.8, 0.38, 7.7], "600 to 700": [5.2, 0.176, 1.4, 0.26, 4.3], "700 to 800": [4.6, 0.159, 0.9, 0.22, 5.3], "800 to 900": [3.3, 0.089, 0.3, 0.11, 6.4], "900 to 1000": [6.9, 0.149, 0.7, 0.16, 22.1], "1000 to 1100": [7.2, 0.219, 0.8, 0.19, 17.9], "1100 to 1200": [3.9, 0.231, 0.4, 0.1, 9.0], "1200 to 1300": [0.8, 0.137, 0.0, 0.03, 2.4]}}, "dielectric_response": {"method": "Perturbation theory in r²SCAN+rVV10 by our DFT code, on a shifted 2×2×2 mesh, with the ions' part from the harmonic modes at Γ. One soft mode can dominate that part in a cell, so these are medians over every cell.", "known_error": "These weren't themselves checked against measurements. In 356 oxide cells both constants were a median 2% above those of a method in VASP, whose static constant erred by about 25% against measured oxides. That one was 1.6 to 1.8 times too high for five of nine films with much La or Zr, and only 0.4 to 0.6 of the four highest measured constants, those of Nb₂O₅, SrTa₂O₆, LaLuO₃ and a bismuth borate.", "electronic_dielectric_constant": 2.48, "static_dielectric_constant": 6.39, "mean_born_charges_e": {"Mg": 2.04, "O": -1.67, "Si": 3.1}}, "run_times": ["r²SCAN+rVV10 relaxation, perturbation theory with a field and Allen–Feldman sums in our DFT code, 6 runs (99 to 101 atoms): 361 to 560 s each on 16 vCPUs (AMD EPYC)."]}